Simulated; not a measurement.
{"step": "CH2CO* → CH2C* + O*", "face": "Ru(0001)", "about": "Part of a network of reactions for the thermal atomic layer deposition of Ru on itself. The slab was cut from the crystal at rev-vdW-DF2's lattice (a = 2.711, c = 4.276 Å), and is 6.4 Å thick, with its lowest 50% of atoms held. In rev-vdW-DF2's tests of this slab with Cl, CO and an adatom, a finer k-mesh than the energies' moved an energy of adsorption by up to 0.01 eV (0.5%), a wider cell (where the site was the same) by 0.01 eV (0.6%), and more held layers by 0.07 eV (3.3%), where the percentages are of those energies' mean size.", "method": "Plane-wave PAW DFT in our DFT code. rev-vdW-DF2 made the structures and vibrations, from starts that learned potentials proposed, and r²SCAN+rVV10, optB88-vdW and RPBE are single points on those structures. optB88-vdW is close kin to rev-vdW-DF2, so their agreement shows little, and RPBE has no dispersion, so it binds large fragments too weakly. A star marks what is adsorbed. Each fragment is alone in its cell on a clean face, where a film that grows is crowded and rough. Energies are electronic, with no zero-point energy unless they say so. The slab is Ru64, with its lowest 32 atoms held, in a cell of 1.02 nm² by 22.5 Å, with a dipole correction. Its k-mesh is 2×2 shifted for structures and 3×3 shifted for energies, which are extrapolated from a Gaussian smearing of 0.2 eV. Each energy had a search for lower electronic states. rev-vdW-DF2's also tested for a magnet, and the other methods have spin only where it found one. Wavenumbers are with the slab held still, so by the reduced mass the stretch of a bond to one of its atoms is too low, by up to about half where that atom is much the lighter. Reactants and products are each at their lowest found, and apart, from runs that aren't among those timed here. Free molecules and solids were relaxed in rev-vdW-DF2 too, in cells and meshes of their own, and each method has one cutoff for them and the slab. Atoms count as bonded within 1.22 times the sum of their covalent radii plus 0.1 Å, and hollows of different stacking aren't told apart.", "search": "The learned potential PET-MAD began 18 scans and 40 guesses with the bonds half made, and refined the lowest, which it also tried at 24 other places. Another learned potential climbed from 32 copies of the lowest tops. DFT tried 2 of the lowest paths, and a lower one may exist. Moves between sites and conformers are taken to be faster than the step. One calculator jumped between all these structures, which is the likely cause of any warning on its trajectory's energy.", "known_errors": ["Against 15 barriers of small molecules on Ru, Rh, Ir and NiAl, derived from measurements (three are those of functionals that match molecular beams, one of them RPBE), the mean absolute error was 0.41 eV (46% of the mean size) in rev-vdW-DF2, 0.50 (55%) in r²SCAN+rVV10, 0.35 (39%) in optB88-vdW and 0.16 (18%) in RPBE. On average rev-vdW-DF2 put the 7 from the gas 0.56 eV (77%) too low, the 5 splittings on the surface 0.29 eV (31%) too low and the 3 recombinations 0.28 eV (22%) too high. In rev-vdW-DF2, 29 differences between them of over 0.2 eV (0.87 on average) were 58% off, and 86% had the right sign. So rev-vdW-DF2 missed our pass mark (0.2 eV and 25%, with differences under 50% off and 85% right in sign). RPBE met it. Trends between faces are barely tested. No measured case had a halogen, a precursor or a large ligand, or was on Mo or a silicide.", "A random 162 steps were searched again on PET-MAD alone, about three times as hard and from another seed. In rev-vdW-DF2 its top was over 0.1 eV lower (about 14% of a typical barrier) in 24, and that much higher in 11. Only 10 of the lower ones were converged saddles that lead to the products, and those were at most 0.5 eV lower.", "As a test of the program alone, VASP made r²SCAN+rVV10 single points on the same structures for 1099 steps of smaller fragments without spin. Its barriers differed from our DFT code's by a mean 0.004 eV (0.6% of their mean size), and by at most 0.03."], "outcome": "The top is a saddle that was converged on DFT's forces, with a negative curvature along its mode. DFT relaxations from its two sides gave the structures before and after it. Those could stop at 0.05 eV/Å, so either may be a shelf and no true minimum.", "top_above_the_reactants_eV": {"rev-vdW-DF2": 1.0, "r²SCAN+rVV10": 1.1, "optB88-vdW": 1.01, "RPBE": 1.06, "range": "0.10 eV, 10% of their mean size (0.10 eV without RPBE)"}, "top_above_the_free_molecule_eV": {"rev-vdW-DF2": -1.09, "r²SCAN+rVV10": -1.25, "optB88-vdW": -0.99, "RPBE": -0.04, "range": "1.21 eV, 144% of their mean size (0.26 eV without RPBE)", "signs": "agree"}, "reaction_energy_eV": {"rev-vdW-DF2": -1.09, "r²SCAN+rVV10": -1.22, "optB88-vdW": -1.09, "RPBE": -0.97, "range": "0.25 eV, 23% of their mean size (0.13 eV without RPBE)", "signs": "agree"}, "rates": {"about": "By transition-state theory, at kT/h over the highest in free energy of the top and the two sides, with no tunnelling, diffusion or count of equivalent paths. Where two fragments meet, a constant is per site, and is to be multiplied by both coverages. The adsorbate's atoms vibrate harmonically on a rigid slab, with imaginary modes and those under 50 cm⁻¹ raised to that, which understates the entropy of what is loosely bound.", "°C": [200, 300, 400], "forward": {"rev-vdW-DF2_zero_point_change_to_the_top_eV": -0.06, "rev-vdW-DF2_prefactor_over_the_top_at_300_°C_per_s": "5.8e+12", "log10_rate_constant_per_s": {"rev-vdW-DF2": [2.7, 4.5, 5.8], "r²SCAN+rVV10": [1.6, 3.6, 5.0], "optB88-vdW": [2.6, 4.4, 5.7], "RPBE": [2.0, 3.9, 5.3], "range": [1.1, 0.9, 0.8], "range_without_RPBE": [1.1, 0.9, 0.8]}}, "backward": {"rev-vdW-DF2_zero_point_change_to_the_top_eV": -0.04, "rev-vdW-DF2_prefactor_over_the_top_at_300_°C_per_s": "1.2e+13", "log10_rate_constant_per_s": {"rev-vdW-DF2": [-8.8, -5.0, -2.2], "r²SCAN+rVV10": [-11.3, -7.0, -4.0], "optB88-vdW": [-8.9, -5.0, -2.3], "RPBE": [-8.2, -4.5, -1.8], "range": [3.1, 2.5, 2.2], "range_without_RPBE": [2.5, 2.0, 1.8]}}, "from_the_gas": {"about": "Of an ideal gas that is trapped at every collision, and then either leaves or takes this step, on 15 sites a nm².", "collisions_per_site_and_s_at_10_Pa": [12000.0, 11000.0, 10000.0], "log10_chance_per_collision": {"rev-vdW-DF2": [0.0, 0.0, 0.0], "r²SCAN+rVV10": [0.0, 0.0, 0.0], "optB88-vdW": [0.0, 0.0, 0.0], "RPBE": [-4.7, -4.6, -4.6], "range": [4.7, 4.6, 4.6], "range_without_RPBE": [0.0, 0.0, 0.0]}}}, "in_rev-vdW-DF2": {"apart": {"CH2CO*": "C to 1 Ru; C to 3 Ru; O to 1 Ru", "CH2C*": "C to 3 Ru; C to 1 Ru", "O*": "O to 3 Ru"}, "along_the_path": {"before": {"eV_against_the_top_on_the_structures_mesh": -1.03, "parting_C4–O5_Å": 1.31, "bonded": "C to 1 Ru; C to 3 Ru; O to 1 Ru"}, "top": {"eV_against_the_top_on_the_structures_mesh": 0.0, "parting_C4–O5_Å": 1.8, "bonded": "C to 1 Ru; C to 3 Ru; O to 2 Ru"}, "after": {"eV_against_the_top_on_the_structures_mesh": -1.84, "parting_C4–O5_Å": 2.9, "bonded": "C to 1 Ru; C to 3 Ru; O to 3 Ru"}}, "at_the_top": {"bonds_to_the_slab_Å": {"C1–Ru(s)": [2.26], "C4–Ru(s)": [1.97, 2.07, 2.29], "O5–Ru(s)": [2.05, 2.07]}, "own_bonds_Å": {"C1–H2": 1.1, "C1–H3": 1.1, "C1–C4": 1.42}, "bader_charge_e": -0.99, "bader_charges_e": {"C1": -0.12, "H2": 0.06, "H3": 0.05, "C4": -0.24, "O5": -0.74}, "work_function_eV": {"clean": 5.3, "with_it": 5.21}, "d_band_centre_of_the_bonded_atoms_when_clean_eV": -1.46, "largest_move_of_a_slab_atom_Å": 0.12, "wavenumbers_cm-1": "527i 165 194 261 329 418 463 521 613 857 963 1226 1394 2985 3062", "structure_Å": "C1 0.00 0.00 2.20; H2 0.86 0.38 2.76; H3 -0.96 0.13 2.70; C4 0.18 -1.12 1.35; O5 -0.63 -2.70 1.65; Ru(s) 0.09 0.78 0.08; Ru(s) -1.33 -1.64 0.04; Ru(s) 1.55 -1.63 0.03; Ru(s) 0.09 -3.89 0.11"}}, "notes": ["No barrier was sought between the gas and its adsorbed state."], "run_times": ["a search for a fragment's poses with the learned potential PET-MAD (69 atoms): 128 s on 16 vCPUs (AMD EPYC).", "a search for a step's saddles with the learned potential PET-MAD (69 atoms): 428 s on 16 vCPUs (AMD EPYC).", "rev-vdW-DF2 search for a saddle and its ends in our DFT code, with the learned potential PET-MAD choosing the steps (69 atoms): 437 s on 16 vCPUs (AMD EPYC).", "rev-vdW-DF2 relaxation of a slab in our DFT code (64 atoms): 29 s on 16 vCPUs (AMD EPYC).", "rev-vdW-DF2 single point on a slab in our DFT code, with a search for lower electronic states, 3 runs (64 to 69 atoms): 16 to 310 s each on 16 vCPUs (AMD EPYC).", "r²SCAN+rVV10 single point on a slab in our DFT code, with a search for lower electronic states, 2 runs (64 to 69 atoms): 130 to 169 s each on 16 vCPUs (AMD EPYC).", "optB88-vdW single point on a slab in our DFT code, with a search for lower electronic states, 2 runs (64 to 69 atoms): 32 to 47 s each on 16 vCPUs (AMD EPYC).", "RPBE single point on a slab in our DFT code, with a search for lower electronic states, 2 runs (64 to 69 atoms): 24 to 35 s each on 16 vCPUs (AMD EPYC).", "searches for saddles and their ends with a learned potential, and not DFT (69 atoms): 15 s on one shared H100.", "rev-vdW-DF2 force constants of an adsorbate by finite differences in our DFT code (69 atoms): 327 s on 16 vCPUs (AMD EPYC)."]}